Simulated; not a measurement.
{"formula": "Tl2WO4", "space_group": "P-3m1", "property": "refractive index and optical absorption", "method": {"name": "r²SCAN by independent particles, moved to HSE06's gap, without excitons, local fields, phonons or spin–orbit coupling", "program": "dft", "known_error": "In our tests on 54 crystals with direct gaps over 1.2 eV, it missed the refractive index measured below the gap by 3% on average, while Abbe numbers were about a quarter too high, and absorption near the edge was often only half the measured."}, "notes": ["If p, d or f levels of Tl and W form a band edge, spin–orbit coupling mixes them, which can brighten a weak or forbidden transition, though not one that parity forbids.", "The onsets share the error of HSE06's gap. In our tests on 35 oxides of early transition metals to which it gave over 4 eV, HSE06's gap was always wider than the measured one, mostly an edge of absorption, by 1.0 eV on average.", "Coordinates of k are in the reciprocal axes of the conventional cell.", "The remaining notes are on the crystal's structure and ground state.", "A real form can lie above another if it is made at high pressure or temperature. DFT can also misrank two forms, as r²SCAN puts rutile above anatase, and hcp Co above bcc.", "In a wide-gap oxide of Ti, V, Nb, Ta, Mo or W, the gap in r²SCAN is typically 0 to 15% below the measured edge of absorption, by our tests.", "With spin–orbit coupling a gap in r²SCAN is usually too narrow, so it needn't be nearer the real one than the gap without."], "caution": "Some of these results are doubtful; see the notes after them.", "values": {"refractive_index_at_long_wavelengths": 2.06, "electronic_permittivity": 4.25, "refractive_index_at_589_nm": 2.13, "refractive_index_at_589_nm_by_polarisation": {"across c": 2.13, "along c": 2.12}, "birefringence_at_long_wavelengths": 0.004, "birefringence_at_589_nm": 0.012, "abbe_number": 23, "onset_of_direct_absorption_at_1_per_μm_eV": 4.41, "onset_above_band_gap_eV": 0.22, "onset_of_direct_absorption_at_10_per_μm_eV": 4.44, "direct_absorption_at_589_nm_per_μm": 0, "efficiency_of_an_ideal_solar_cell_0.5_μm_thick_by_direct_absorption_percent": 0.0}, "measured": ["Measured on Tl2WO4 (phase not stated): refractive index 2.08 (at 589 nm)."], "structure": {"cell": {"a": 6.226, "c": 8.34}, "sites": [["Tl", "1a", 0, 0, 0], ["Tl", "1b", 0, 0, 0.5], ["Tl", "2d", "1/3", "2/3", 0.1805], ["W", "2d", "1/3", "2/3", 0.6826], ["O", "2d", "1/3", "2/3", 0.4683], ["O", "6i", 0.1786, 0.8214, 0.7566]], "relaxed_in": "r²SCAN", "starting_structure": "a calculated one from the Materials Project"}, "ground_state": {"method": "r²SCAN", "program": "dft", "energy_above_hull_meV_per_atom": 10, "magnetic_order": "none"}, "notes_on_the_results": {"notes": ["Every transition is moved up by 0.63 eV, which makes the least direct gap 4.41 eV, as in HSE06. The band gap in HSE06 is 4.19 eV, and without phonons nothing is absorbed between the two.", "The transition across r²SCAN's least direct gap, at a point near k = (0.22, 0.31, 0.2), is weak: its Kane energy 2|p|²/m is 0.31 eV, as a mean over polarisations (0.45 across c and 0.03 along c). The first transition at that point whose mean Kane energy is 1 eV or more lies 0.56 eV higher. But absorption is strong just above that gap, so the transition across the least direct gap doesn't describe the edge.", "The polarisations' onsets lie close together: their spread, from where one reaches 1 per μm to where all do, is 0.04 eV.", "Up to 11 eV, the mean ε₂, smoothed, has peaks of 7.4 at 7.2 eV and 7.0 at 8.6 eV.", "Spin–orbit coupling, which is left out, narrows the least direct gap by 0.19 eV, and may move the onsets by as much.", "The remaining notes are on the crystal's structure and ground state.", "The crystal lies 10 meV per atom above another structure of this formula, one built by analogy with a form of Tl₂MoO₄, in space group C2."]}, "run_times": {"this_property": ["HSE06 single point with band energies (14 atoms, 18 k-points, bands at 4 k-points): 16 s on 16 vCPUs (AMD EPYC).", "r²SCAN single point with independent-particle optics, 2 runs (14 atoms, 72 k-points): 12 s (1 k-point for the optics, 39 empty bands) and 5.7 min (65 empty bands) on 4 vCPUs (AMD EPYC).", "Together these used 28 vCPU-minutes."]}}